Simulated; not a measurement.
{"formula": "CaTe2", "space_group": "Pa-3", "property": "point defect", "of": {"defect": "Te vacancy"}, "method": {"name": "DD-RSH-CAM supercell at one k-point, with the atoms held where r²SCAN+rVV10 left them after a search in PBEsol, and corrected for its size", "program": "VASP 6.6.1, with our DFT code for the band gap and the permittivities, and pydefect 0.10.1 for the correction", "known_error": "Seven anion vacancies' levels were 0.2 eV from measured ones on average."}, "notes": ["Charges from +2 to −2 were calculated, in a supercell of 48 atoms whose images lie 13.0 Å apart. There, at one mean-value k-point, away from Γ, VASP relaxed 15 defect structures with PBEsol, and then, with r²SCAN+rVV10, the best at each charge that the defect held. A relaxation stops, often at its first step in the second functional, once it is predicted to gain under 4 meV more in the first or 8 meV in the second, and that gain is counted. One that runs out of steps may have up to 50 meV left. The size correction (after Kumagai and Oba) uses a static permittivity of 8.9.", "Only the nearest neighbours are listed, so longer bonds may be left out.", "The remaining notes are on the crystal's structure and ground state.", "The gap in r²SCAN+rVV10 is typically 20 to 30% too narrow, by our tests.", "With spin–orbit coupling a gap in r²SCAN+rVV10 is usually too narrow, so it needn't be nearer the real one than the gap without."], "caution": "Some of these results are doubtful; see the notes after them.", "values": {"host_band_gap_eV": 2.96, "stable_charges": null, "transition_levels": [{"charges": "+2/0", "above_valence_band_eV": 0.42, "below_conduction_band_eV": 2.54}, {"charges": "0/-2", "above_valence_band_eV": null, "below_conduction_band_eV": null}]}, "structure": {"cell": {"a": 7.522}, "sites": [["Ca", "4a", 0, 0, 0], ["Te", "8c", 0.3937, 0.3937, 0.3937]], "relaxed_in": "r²SCAN+rVV10", "starting_structure": "a guess, made by putting other elements into another crystal's structure, and relaxing or resizing it with learned potentials"}, "ground_state": {"method": "r²SCAN+rVV10", "program": "our DFT code", "energy_above_hull_meV_per_atom": 86, "magnetic_order": "none"}, "notes_on_the_results": {"notes": ["VASP then ran DD-RSH-CAM on five of the defect's structures and on the perfect cell, with the atoms held. Those are the states that were stable in r²SCAN or might become so, and the hybrid hasn't tested any other charge. The valence-band top is the perfect cell's highest level, moved by r²SCAN's step from its k-point to the true top, and the gap of 3.0 eV is DD-RSH-CAM's by our DFT code. These values leave out spin–orbit coupling, which narrows the ground state's gap by 0.12 eV. DD-RSH-CAM's share of exact exchange falls from 100% at short range to 16% at long range, which is the inverse of the crystal's electronic permittivity, and is half way between at 0.4 Å.", "The study in r²SCAN has these doubts. At a charge of −2, but for the move of the conduction-band bottom to HSE06's, electrons are bound hardly more deeply than in the perfect crystal, if at all, and may lie on the host. So that charge isn't counted. Whether a charge more negative than 0 is stable isn't known, since that turns on an energy that this method can't give. The hybrid ran only on its structures, so a level beside a charge of −2 isn't settled here either.", "As the Fermi level rises through the gap, the defect's charge seems to go from +2 to 0, then −2. (+2/0) lies 0.42 eV above the valence-band top and 2.54 eV below the conduction-band bottom. It takes more than one electron at once (negative U), and there the charge +1 lies 0.37 eV higher. (0/−2) isn't settled, and came out 2.36 eV above the valence-band top and 0.61 eV below the conduction-band bottom. It takes more than one electron at once, but there the charge −1 lies 0.08 eV higher, so near that a negative U isn't shown.", "Counting from the valence-band top, the study from r²SCAN+rVV10's energies, in HSE06's gap of 2.6 eV, has (+2/0) at 0.08 eV; (0/−2) at 2.09 eV. That puts (+2/0) 2.51 eV and (0/−2) 0.50 eV below HSE06's conduction-band bottom. Not all of that study's levels are settled.", "At a charge of 0, one Te atom nearby moves 1.4 Å, to lie between two empty sites, and then has 6 Ca at 3.43 to 3.52 Å. At a charge of −2, one Te atom nearby moves 1.1 Å towards the site, and then has 4 Ca at 2.95 to 3.21 Å, while one other Te atom moves 1.1 Å towards the site. At a charge of +2, one Te atom nearby moves 1.1 Å towards the site, and then has 2 Te at 2.80 Å and 2 Ca at 3.18 to 3.26 Å.", "The remaining notes are on the crystal's structure and ground state.", "Another structure of this formula, one built by analogy with a form of BaTe₂, in space group I4/mcm, lies 40 meV per atom below the crystal."]}, "run_times": {"this_property": ["Our DFT code, r²SCAN DFPT permittivity and Born charges with their ground state (12 atoms, 32 k-points, further k-points of its own for the field's response): 12 s on 16 vCPUs (Intel Xeon).", "Our DFT code, RPA@r²SCAN dielectric matrix at one q-point with its ground state (12 atoms, 1 k-point, 1,776 empty bands, 150 eV screening cutoff): 50 s on 16 vCPUs (Intel Xeon).", "Our DFT code, DD-RSH-CAM single point (12 atoms, 3×3×3 k-mesh): 70 s on 16 vCPUs (Intel Xeon).", "Our DFT code, DD-RSH-CAM's screened stand-in single point with band energies (12 atoms, 3×3×3 k-mesh, bands at 3 k-points): 2.5 min on 16 vCPUs (Intel Xeon).", "Our DFT code, r²SCAN single point, 2 runs (12 atoms): 3 s (3×3×3 k-mesh) and 4 s (5×5×5 k-mesh) on 4 vCPUs (AMD EPYC).", "Our DFT code, r²SCAN single point with band energies, 4 runs (12 atoms): from 5 s (3×3×3 k-mesh, bands at 17 k-points) to 7 s (54 k-points, bands at 4 k-points) on 4 vCPUs, summing to 25 s.", "Our DFT code, HSE06 single point with band energies (12 atoms, 3×3×3 k-mesh, bands at 3 k-points): 71 s on 16 vCPUs (Intel Xeon).", "Our DFT code, r²SCAN DFPT Γ-point phonons, permittivity and Born charges with their ground state (12 atoms, 32 k-points, further k-points of its own for the field's response): 58 s on 16 vCPUs (Intel Xeon).", "pydefect, finite-size charge corrections, 20 runs: 1 to 4 s each on 4 vCPUs, summing to 45 s.", "Its runs, timed or not, include those on the perfect crystal, and the semilocal search for the defect's structures."]}}